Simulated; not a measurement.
{"formula": "ScNiSi", "space_group": "Pnma", "property": "electric field gradients and quadrupole couplings", "method": {"name": "r²SCAN", "program": "our DFT code", "known_error": "In our tests on 74 crystals, 83 quadrupole couplings of various elements lay typically 10% from the measured ones, and within 25% four times in five, though small ones can be far off."}, "notes": ["The gradients are for atoms at rest. Vzz is the tensor's principal value of largest size. A coupling is the size of eQVzz/h, for the isotope's tabulated quadrupole moment Q (Stone, IAEA, INDC(NDS)-0833, 2021).", "The gradient at Ni is less sure than the known error says. In our repeats of gradients over 0.3 × 10²¹ V/m² that passed our other checks, our DFT code's and VASP's sizes differed by over a quarter at 17 of 48 sites of Ni and 12 of 44 of Ir, against 4% of all others."], "caution": "Some of these results are doubtful; see the notes after them.", "structure": {"cell": {"a": 6.413, "b": 3.987, "c": 6.909}, "sites": [["Sc", "4c", 0.0075, 0.25, 0.203], ["Ni", "4c", 0.3173, 0.25, 0.9211], ["Si", "4c", 0.199, 0.25, 0.5937]], "relaxed_in": "r²SCAN", "starting_structure": "a calculated one from the Materials Project"}, "values": {"sites": {"Sc": {"Vzz_1e21_V_per_m2": -0.82, "asymmetry": 0.54, "Vzz_axis": "towards a neighbouring Ni", "isotope": "45Sc", "quadrupole_coupling_size_MHz": 4.38, "highest_NQR_line_MHz": 0.91}, "Ni": {"Vzz_1e21_V_per_m2": 2.33, "asymmetry": 0.81, "isotope": "61Ni", "quadrupole_coupling_size_MHz": 9.12, "highest_NQR_line_MHz": 5.04}, "Si": {"Vzz_1e21_V_per_m2": 2.12, "asymmetry": 0.52}}}, "ground_state": {"method": "r²SCAN", "program": "our DFT code", "energy_above_hull_meV_per_atom": 0, "magnetic_order": "none"}, "notes_on_the_results": {"notes": ["At Ni and Si, a coarser mesh of k-points may change the gradient by up to a quarter, or by 0.04 × 10²¹ V/m² where it is small.", "Where the asymmetry is near 1, Vzz's sign and axis say little."]}, "run_times": {"this_property": ["Our DFT code, r²SCAN single point with electric field gradients, 2 runs (12 atoms): 8 s (1,078 k-points) and 9 s (540 k-points) on 16 vCPUs."]}}